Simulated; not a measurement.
{"formula": "RbTc2F11", "space_group": "Ibam", "property": "band gap", "method": {"name": "HSE06, without phonons or spin–orbit coupling", "program": "dft", "known_error": "In our one test on a magnet of a 4d or 5d metal HSE06's gap was about 2 eV wider than the measured one, and in 44 magnetic insulators of 3d metals it missed by 0.7 eV on average."}, "notes": ["The remaining notes are on the crystal's structure and ground state.", "r²SCAN can choose the wrong magnetic order, or give one to a crystal that really has none."], "caution": "The crystal's structure or ground state is in some doubt; see the notes after the results.", "values": {"band_gap_eV": 2.33, "gap_type": "direct", "valence_top_at": "Γ", "conduction_bottom_at": "Γ", "least_direct_gap_eV": 2.33}, "structure": {"cell": {"a": 9.195, "b": 9.851, "c": 11.071}, "sites": [["Rb", "4a", 0, 0, 0.25], ["Tc", "8j", 0.1244, 0.3315, 0], ["F", "4d", 0.5, 0, 0], ["F", "8j", 0.2673, 0.6723, 0], ["F", "16k", 0.0064, 0.2586, 0.1188], ["F", "16k", 0.241, 0.4089, 0.118]], "relaxed_in": "r²SCAN", "starting_structure": "a calculated one from the Alexandria database"}, "ground_state": {"method": "r²SCAN", "program": "dft", "energy_above_hull_meV_per_atom": 0, "band_gap_eV": 0.68, "magnetic_order": "antiferromagnetic"}, "notes_on_the_results": {"notes": ["The remaining notes are on the crystal's structure and ground state.", "The crystal's relaxation moved far from the starting structure."]}, "run_times": {"this_property": ["HSE06 single point with band energies (28 atoms, 16 k-points, bands at 3 k-points, spin-polarised): 3.2 min on 16 vCPUs (Intel Xeon)."]}}